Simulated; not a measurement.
{"formula": "Sc4Mg", "space_group": "I4/m", "property": "magnetic ground state among collinear orders", "method": {"name": "r²SCAN", "program": "dft", "known_error": "On metals with no moment on V to Ni or in an f shell in our tests, it told rightly whether a magnet has a net moment or is an antiferromagnet in 4 of 7, gave moments to 7 of 18 that have no magnetic order, and made weak magnets' moments several times too large. Its competing phases and elements may have used any of our builds. Put on one zero, their energies agreed within 0.13 meV per atom in nine of ten, but about one magnetic run in fifty ended in another state."}, "notes": ["The moments are spins alone, and a site's is that within a sphere whose radius is about 0.4 of its atom's shortest bond.", "The polarisation is averaged over about 0.1 eV.", "r²SCAN can give a metal moments that are too large, or that the real one lacks, and can choose the wrong order."], "caution": "Some of these results are doubtful; see the notes after them.", "structure": {"cell": {"a": 7.384, "c": 4.533}, "sites": [["Sc", "8h", 0.1957, 0.3946, 0], ["Mg", "2a", 0, 0, 0]], "relaxed_in": "r²SCAN", "starting_structure": "a calculated one from the Alexandria database"}, "values": {"magnetic_order": "ferromagnetic", "kind_of_order_is_decided_in_this_method": true, "net_moment_μB_per_formula_unit": 3.05, "magnetisation_T": 0.29, "site_moments_μB": {"Sc": 0.5, "Mg": 0.07}, "spin_polarisation_at_fermi_level_percent": 4, "list_of_orders": [{"order": "parallel spins", "energy_meV_per_magnetic_atom": 0}, {"order": "spins opposed in half of the Sc–Sc pairs at 3.22 Å, half at 3.24 Å and all at 3.28 Å (0.4 μB on Sc)", "energy_meV_per_magnetic_atom": 9.8}, {"order": "spins opposed in half of the Sc–Sc pairs at 3.22 Å, half at 3.24 Å and none at 3.28 Å", "energy_meV_per_magnetic_atom": 18.2}, {"order": "spins opposed in half of the Sc–Sc pairs at 3.22 Å, half at 3.24 Å and half at 3.28 Å (0.4 μB on Sc)", "energy_meV_per_magnetic_atom": 19.9}, {"order": "spins opposed in all of the Sc–Sc pairs at 3.22 Å, none at 3.24 Å and none at 3.28 Å (0.3 μB on Sc)", "energy_meV_per_magnetic_atom": 37}]}, "ground_state": {"method": "r²SCAN", "program": "dft", "energy_above_hull_meV_per_atom": 67}, "notes_on_the_results": {"notes": ["By their coarse meshes of k-points, the list's energies can be several meV off.", "Another structure of this formula, one from Alexandria in space group I4/mmm, lies 39 meV per atom below the crystal.", "This is the lowest state found from 11 collinear starts. The list's distances and energies, per Sc, are from rougher runs with fewer k-points, on the structure relaxed from parallel spins. With the two compared states relaxed and with the full k-points, the best other state lies 5.1 meV per Sc higher. The list leaves out further states, from +29 up."]}}